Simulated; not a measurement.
{"formula": "FrIrCl6", "space_group": "R-3m", "property": "optical response and colour of a metal", "method": {"name": "r²SCAN+rVV10", "program": "dft", "known_error": "In our tests on 21 metals, its reflectance near 633 nm missed the measured one by 4 percentage points in the median, but by 19 to 28 in copper, TiN and AuAl₂, and in an earlier test by 38 in VN."}, "notes": ["The spectrum is that of independent particles, without local fields or spin–orbit coupling. The free electrons' damping isn't calculated, but taken as 0.1 eV. The transitions between bands are smeared by 0.1 eV, and their lifetimes, which would smooth peaks and dips, are left out.", "A reflectance is a flat surface's at normal incidence, and the colour is that of its mirror reflection in daylight. They and ε are means over polarisations. The film is free-standing and has that mean ε, and the sunlight is AM1.5G. The sphere is far smaller than the wavelength, and a value for a range is a mean over photon energy. The dip is the lowest clear local minimum from 390 to 750 nm, and its place is only rough.", "These are the figures of the magnetic order that is given, and can change much with that order. The plasma energy and colour can be far off if the moments are false.", "The lowest plasmon is taken as the first energy at which ε₁ rises through zero with an ε₂ under 2, or under 5 if that zero is sharp. The strongest peak of energy loss can lie far higher.", "The remaining notes are on the crystal's structure and ground state.", "Nearly all the compounds of Fr from which the hull is built are copies of like elements' compounds, so a missing competing phase is likelier than usual.", "Without a U, r²SCAN+rVV10 can turn an insulating oxide or halide with moments into a metal.", "The magnetic orders were compared without spin–orbit coupling, which is strong on Ir, and can change which is lowest.", "r²SCAN+rVV10 can give a metal moments that are too large, or that the real one lacks, and can choose the wrong order."], "caution": "The crystal's structure or ground state is in some doubt; see the notes after the results.", "values": {"unscreened_plasma_energy_of_free_electrons_eV": 1.16, "least_unscreened_plasma_energy_over_polarisations_eV": 0.67, "polarisation_of_plasmon_and_onset": "across c", "lowest_plasmon_eV": 0.77, "interband_onset_eV": null, "width_of_clear_window_above_plasmon_eV": 0.05, "reflectance_percent": {"450 nm": 11, "550 nm": 5, "633 nm": 4, "650 nm": 5}, "permittivity_at_633_nm": {"ε1": 1.6, "ε2": 0.95}, "dip_in_reflectance": {"wavelength_nm": 600, "reflectance_percent": 4}, "interband_ε2": {"0.5 eV": 3.3, "0.75 eV": 1.9, "1 eV": 2.6, "1.25 eV": 3.7, "1.5 eV": 3.0, "2 eV": 0.79, "3 eV": 0.44, "5 eV": 0.57}, "colour_CIELAB": {"L*": 28, "a*": 3, "b*": -18, "C*": 19}, "sunlight_absorbed_by_an_opaque_piece_percent": 86, "daylight_through_a_10_nm_film_percent": 96, "width_of_hyperbolic_range_eV": 0.08, "absorption_of_a_small_sphere_in_water_um2_per_um3": {"400 to 700 nm": 3.0, "700 to 1350 nm": 10}, "mean_interband_ε2_from_800_to_2500_nm": 2.7}, "structure": {"cell": {"a": 6.703, "c": 18.034}, "sites": [["Fr", "3a", 0, 0, 0], ["Ir", "3b", 0, 0, 0.5], ["Cl", "18h", 0.1625, 0.8375, 0.427]], "relaxed_in": "r²SCAN+rVV10", "starting_structure": "a guess, made by putting other elements into another crystal's structure, with its cell estimated from like compounds, by learned potentials and a fit to DFT's volumes"}, "ground_state": {"method": "r²SCAN+rVV10", "program": "dft", "energy_above_hull_meV_per_atom": 33, "magnetic_order": "ferromagnetic"}, "notes_on_the_results": {"notes": ["The free electrons' plasma energy is 1.16 eV (1.3 across c and 0.7 along c). The plasmon is given for light polarised across c, where the crystal conducts best. With the transitions between bands, the lowest plasmon lies at 0.77 eV, where that polarisation's ε₁ rises through zero and ε₂, with the free electrons' part, is 1.3. By axis, the lowest plasmons are: 0.77 eV across c and 6.72 eV (a zero at 0.13 eV is too damped) along c.", "Up to 8 eV, the mean ε₂ of the transitions between bands has local peaks of 3.7 at 1.3 eV, 4.1 at 4.4 eV and 4.5 at 6.1 eV. For light polarised across c, the ε₂ of the transitions between bands is already over 1 at 0.3 eV, the lowest energy that is looked at, so no onset is given. But it falls under 1 higher up. Counting only energies below 5 eV, it stays there longest from 1.98 eV, and that stretch ends at 3.17 eV. It stays under 1 from the plasmon up to 0.82 eV, which is a clear window of 0.05 eV, less than the transitions are smeared by.", "At 633 nm, depending on the polarisation, it reflects 5% across c and 2% along c, a contrast of 3 points.", "Between 0.5 and 5 eV, a small sphere of it in water absorbs with its most prominent peak at 4.64 eV, where its cross-section for each volume is 37 μm² per μm³ and ε is 0.76 + 3.4i for the polarisation that absorbs most. The sphere's plasmon needs ε₁ near −3.5 and a small ε₂.", "From 0.62 eV to 0.70 eV the crystal is hyperbolic: ε₁ is negative for one polarisation and positive for another, and in both larger in size than ε₂. The loss matters least at 0.67 eV, where ε is −2.1 + 1.4i across c and 4.4 + 3.2i along c. Its lower end is set by the positive ε₁, and just beyond it ε is 3.0 + 3.2i along c. Its upper end is set by the negative ε₁, and just beyond it ε is −1.2 + 1.3i across c.", "The remaining notes are on the crystal's structure and ground state.", "The Ir ions lie on a symmetry axis and, by a rough count from the net moment, may have their d level partly filled. Uniform strains that split it led to no clearly lower state, but no run started from a Jahn–Teller distortion that alternates from ion to ion. So r²SCAN+rVV10 could have missed a gap that needs such a distortion, or an order of the orbitals or charges.", "Spin–orbit coupling takes the ground state's density of states at the Fermi level from 0.53 to 0.39 per eV per atom.", "By the formula's charges, its Ir has four 5d electrons, and in an octahedron spin–orbit coupling usually leaves such an ion with no moment (J = 0). So the real crystal may well have no moments on Ir, and no order of them. In our tests K₂OsBr₆ and Ba₂YIrO₆ kept their moments even with the coupling, though both are really non-magnetic (Warzanowski et al., doi:10.1103/PhysRevB.108.125120, 2023; and Hammerath et al., arXiv:1707.06027, 2017)."]}, "run_times": {"this_property": ["r²SCAN+rVV10 single point with independent-particle optics (8 atoms, 8×8×8 k-mesh, 69 empty bands, k·p interpolation between the k-points, spin-polarised): 2.9 min on 16 vCPUs (AMD EPYC)."]}}